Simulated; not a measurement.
{"formula": "YbSi2O2N2", "space_group": "P1", "property": "refractive index and optical absorption", "method": {"name": "r²SCAN with spin–orbit coupling, by independent particles, with the shift that would give HSE06's gap without the coupling, and without excitons, local fields or phonons", "program": "dft"}, "notes": ["Optical spectrum by independent particles, in the DFT code with r²SCAN and spin–orbit coupling, on the structure that r²SCAN relaxed, without excitons, local fields or phonons. Each transition is smeared by 0.1 eV, which limits how well an onset is placed.", "The remaining notes are on the crystal's structure and ground state.", "r²SCAN binds trivalent Yb too weakly, by about 0.6 eV for each Yb atom beyond its usual error, and divalent YbCl₂ by 0.4, in our tests against measurement.", "r²SCAN puts ytterbium's filled 4f states too high, so the real gap may be much wider than r²SCAN's.", "With spin–orbit coupling a gap in r²SCAN is usually too narrow, so it needn't be nearer the real one than the gap without."], "caution": "Some of these results are doubtful; see the notes after them.", "values": {"refractive_index_at_589_nm": null, "onset_of_direct_absorption_at_1_per_μm_eV": null}, "structure": {"cell": {"a": 6.945, "b": 7.065, "c": 7.18, "alpha": 88.8, "beta": 85.22, "gamma": 75.53}, "sites": [["Yb", "1a", 0, 0, 0], ["Yb", "1a", 0.018, 0.0092, 0.5103], ["Yb", "1a", 0.4742, 0.1081, 0.2485], ["Yb", "1a", 0.4966, 0.1159, 0.7583], ["Si", "1a", 0.1354, 0.4442, 0.935], ["Si", "1a", 0.2219, 0.4489, 0.5203], ["Si", "1a", 0.3262, 0.6705, 0.1818], ["Si", "1a", 0.4093, 0.6725, 0.7703], ["Si", "1a", 0.6336, 0.4541, 0.4359], ["Si", "1a", 0.7124, 0.4507, 0.0203], ["Si", "1a", 0.8318, 0.6631, 0.6881], ["Si", "1a", 0.9123, 0.6659, 0.2702], ["O", "1a", 0.2247, 0.2247, 0.0072], ["O", "1a", 0.232, 0.2195, 0.5076], ["O", "1a", 0.2598, 0.8933, 0.2547], ["O", "1a", 0.2657, 0.889, 0.7551], ["O", "1a", 0.678, 0.233, 0.0064], ["O", "1a", 0.6896, 0.2318, 0.5105], ["O", "1a", 0.8026, 0.895, 0.2596], ["O", "1a", 0.8147, 0.8831, 0.7604], ["N", "1a", 0.0022, 0.6193, 0.4914], ["N", "1a", 0.1141, 0.6236, 0.1025], ["N", "1a", 0.2884, 0.4887, 0.7416], ["N", "1a", 0.399, 0.4964, 0.3535], ["N", "1a", 0.4989, 0.6327, 0.9904], ["N", "1a", 0.6154, 0.6294, 0.6089], ["N", "1a", 0.7807, 0.4952, 0.2404], ["N", "1a", 0.9, 0.4847, 0.8579]], "relaxed_in": "r²SCAN", "starting_structure": "a guess, made by putting other elements into another crystal's structure, and relaxing or resizing it with learned potentials"}, "ground_state": {"method": "r²SCAN", "program": "dft", "energy_above_hull_meV_per_atom": 25, "magnetic_order": "none"}, "notes_on_the_results": {"notes": ["Since the unshifted direct gap with the coupling is so narrow, none of the figures in these notes is given as a value.", "Every transition is moved up by 2.05 eV, which without the coupling would make the least direct gap 2.29 eV, as in HSE06. The coupling narrows r²SCAN's least direct gap by 0.22 eV, to 0.02 eV, which the shift makes 2.07 eV. The band gap is taken as 2.07 eV too, since the change in r²SCAN's would leave the one in HSE06 at 2.07 eV, above that direct gap.", "Averaged over polarisations, absorption reaches 1 per μm (10⁴ cm⁻¹) at 2.07 eV, which is at the band gap of 2.07 eV, and 10 per μm at 2.08 eV. At 589 nm (2.10 eV) it is 12 per μm.", "All polarisations reach 1 per μm together, at 2.07 eV.", "Up to 9 eV, the mean ε₂, smoothed by 0.1 eV, has peaks of 4.5 at 2.5 eV, 2.2 at 3.3 eV and 1.3 at 4.6 eV.", "With the ions held, the mean permittivity is 4.50 in the static limit, for a long-wave index of 2.12 and a birefringence of 0.133. At 589 nm the mean refractive index is 2.80 (2.68 nearly perpendicular to the ac plane, 2.82 at 22° from a and 2.90 at 19° from c), with a birefringence of 0.220. That photon's energy lies above the direct gap, so the index there is the real part of a complex one, and can change fast with the wavelength. The mean index doesn't rise from 656 nm to 486, where it is 2.55 and 1.96, so it has no Abbe number.", "Sunlight (AM1.5G) offers 13.1 mA/cm² above the band gap of 2.07 eV, of which a film 500 nm thick on a mirror, with no reflection at its front, absorbs 13.1. With only the radiative loss of a perfect absorber with that gap, the film's efficiency would be 21.4%.", "Without the coupling, by the same functional and shift, absorption would reach 1 per μm at 2.36 eV, which is 0.07 eV above its band gap of 2.29 eV; the spread between polarisations would be 0.10 eV; the index at 589 nm would be 2.04; the film's efficiency would be 14.9%.", "The shift exceeds the unshifted direct gap with the coupling, so the strength of the absorption near the edge is uncertain. The coupling could be strong enough here to have inverted the bands, which this crystal's symmetry wouldn't show. If it has, this isn't an ordinary insulator's spectrum. With the coupling the unshifted direct gap is under 0.15 eV. In this sum one k-point at so narrow a gap stands for its whole cell of the mesh, or is missed, so the absorption near the edge and the permittivity can be out several times over. r²SCAN misplaces the f levels of Yb, so the transitions from or to them are unreliable.", "The remaining notes are on the crystal's structure and ground state.", "Spin–orbit coupling takes the ground state's density of states at the Fermi level from 0.00 to 1.02 per eV per atom."], "on_the_method": {"known_error": "Our tests don't cover a spectrum that fails its checks."}}, "run_times": {"this_property": ["r²SCAN single point (28 atoms, 36 k-points): 25 s on 16 vCPUs (Intel Xeon).", "HSE06 single point with band energies (28 atoms, 48 k-points, bands at 4 k-points): 5.5 min on 32 vCPUs (Intel Xeon).", "r²SCAN+SOC single point with band energies (28 atoms, 48 k-points, with a search for the band edges over many further k-points): 1.9 min on 16 vCPUs (Intel Xeon).", "r²SCAN+SOC ground state and band symmetries (28 atoms, 4×4×4 k-mesh): 8.7 min on 16 vCPUs (Intel Xeon).", "r²SCAN+SOC single point with independent-particle optics (28 atoms, 48 k-points, 384-point k-mesh for the optics, 194 empty bands): 79 min on 32 vCPUs (Intel Xeon).", "r²SCAN single point with independent-particle optics, 2 runs (28 atoms, 205 bands): 1.7 min (96 k-points, 48-point k-mesh for the optics, k·p interpolation between the k-points) and 2.6 min (48 k-points, 384-point k-mesh for the optics) on 16 vCPUs (Intel Xeon).", "Together these used 49 vCPU-hours."]}}